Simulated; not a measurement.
{"formula": "Ca2Pd3Au4", "space_group": "Fmmm", "property": "plasma frequency and Fermi velocity", "method": {"name": "r²SCAN", "program": "The DFT code and BoltzTraP2 26.3.1", "known_error": "In our tests on 28 metals, its plasma frequencies missed the measured ones by 13% in the median and were mostly too high, most of all in the magnets Fe and FeSn, at 1.7 and 2.6 times the measured."}, "notes": ["BoltzTraP2 interpolated the bands from 593 irreducible k-points. The sums over the Fermi surface are at 300 K, without spin–orbit coupling. The plasma frequency is Drude's, unscreened. All electrons are taken to have one mean free path λ, which isn't calculated. Correlations that make electrons heavier are left out."], "structure": {"cell": {"a": 5.344, "b": 9.274, "c": 13.734}, "sites": [["Ca", "8i", 0, 0, 0.37], ["Pd", "4a", 0, 0, 0], ["Pd", "8e", 0.25, 0.25, 0], ["Au", "16m", 0, 0.1605, 0.1707]], "relaxed_in": "r²SCAN", "starting_structure": "a calculated one from the Alexandria database"}, "values": {"plasma_frequency_eV": 4.28, "rms_fermi_velocity_1e5_m_per_s": 6.75, "resistivity_times_mean_free_path_1e-16_ohm_m2": 18.7, "lowest_plasma_frequency_eV": 3.99, "highest_plasma_frequency_eV": 4.51, "resistivity_times_mean_free_path_along_best_axis_1e-16_ohm_m2": 15.7, "resistivity_times_mean_free_path_along_worst_axis_1e-16_ohm_m2": 21.4}, "ground_state": {"method": "r²SCAN", "program": "dft", "energy_above_hull_meV_per_atom": 0, "magnetic_order": "none"}, "notes_on_the_results": {"notes": ["The plasma frequency is 4.51 eV along b, 4.31 along c and 3.99 along a, with a root mean square of 4.28. On their own k-mesh, these sums have 0.29 states per eV and atom at the Fermi level.", "The resistivity times λ is 15.7 × 10⁻¹⁶ Ω m² along b, 20.1 along a and 21.4 along c, with a harmonic mean of 18.7."]}, "run_times": {"this_property": ["r²SCAN single point with band energies (9 atoms, 240 k-points, bands at 90 k-points): 30 s on 4 vCPUs (AMD EPYC).", "r²SCAN single point with band energies, 4 runs (9 atoms, 240 k-points): from 9 s (bands at 218 k-points) to 18 s (bands at 593 k-points) on 16 vCPUs (AMD EPYC), summing to 56 s.", "BoltzTraP2, band interpolation and Boltzmann transport, 3 runs (9 atoms, 5 bands): from 9 s (90 irreducible k-points) to 11 s (593 irreducible k-points) on 4 vCPUs (AMD EPYC), summing to 30 s.", "Together these used 19 vCPU-minutes."]}}